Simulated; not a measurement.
{"fragment": "CH3N(CH)CH2CN(CH3)CH3", "formula": "C6H12N2", "face": "Co(0001)", "about": "Part of a network of reactions for the thermal atomic layer deposition of Co on itself. The slab was cut from the crystal at rev-vdW-DF2's lattice (a = 2.478, c = 4.003 Å), and is 6.0 Å thick, with its lowest 50% of atoms held. It's a magnet in rev-vdW-DF2, with up to 1.7 μB on an atom, and the learned potentials that proposed its structures take no spin. In rev-vdW-DF2's tests of this slab with Cl, CO and an adatom, a finer k-mesh than the energies' moved an energy of adsorption by up to 0.02 eV (1.2%), a wider cell (where the site was the same) by 0.01 eV (0.7%), and more held layers by 0.02 eV (0.9%), where the percentages are of those energies' mean size. r²SCAN+rVV10 makes the clean slab a stronger magnet than rev-vdW-DF2 does (1.80 μB an atom against 1.67), and can stand apart on it: counted from CH₄ and H₂, it puts a C atom 0.67 eV higher, against at most 0.13 on the pure metals without spin.", "method": "Plane-wave PAW DFT. rev-vdW-DF2 made the structures and vibrations, from starts that learned potentials proposed, and r²SCAN+rVV10, optB88-vdW and RPBE are single points on those structures. optB88-vdW is close kin to rev-vdW-DF2, so their agreement shows little, and RPBE has no dispersion, so it binds large fragments too weakly. A star marks what is adsorbed. Each fragment is alone in its cell on a clean face, where a film that grows is crowded and rough. Energies are electronic, with no zero-point energy unless they say so. The slab is Co64, with its lowest 32 atoms held, in a cell of 0.85 nm² by 22.5 Å, with a dipole correction. Its k-mesh is 2×2 shifted for structures and 3×3 shifted for energies, which are extrapolated from a Gaussian smearing of 0.2 eV. Each energy had a search for lower electronic states. rev-vdW-DF2's also tested for a magnet, and the other methods have spin only where it found one. Free molecules and solids were relaxed in rev-vdW-DF2 too, in cells and meshes of their own, and each method has one cutoff for them and the slab. Atoms count as bonded within 1.22 times the sum of their covalent radii plus 0.1 Å, and hollows of different stacking aren't told apart. Wavenumbers are with the slab held still, so by the reduced mass the stretch of a bond to one of its atoms is too low, by up to about half where that atom is much the lighter.", "search": "The learned potential PET-MAD relaxed 112 starts, which were made by docking it at random sites. It then tried 96 changes to the lowest. Another learned potential relaxed 144 more starts. DFT relaxed 5 of the proposed structures.", "known_errors": ["Against 9 binding energies of H, O and small molecules on Ru, Rh and Ir, derived from measurements, the mean absolute error was 0.33 eV (29% of the mean size) in rev-vdW-DF2, 0.49 (43%) in r²SCAN+rVV10, 0.33 (29%) in optB88-vdW and 0.29 (25%) in RPBE. In rev-vdW-DF2, all of them were too strong. RPBE's error is mostly that of NH₃ and two alkanes, which it binds too weakly or not at all. In rev-vdW-DF2, 7 differences between them of over 0.2 eV (0.61 on average) were 25% off, and 100% had the right sign. So rev-vdW-DF2 missed our pass mark (0.2 eV and 25%, with differences under 50% off and 85% right in sign). Trends between faces are barely tested. No measured case had a halogen, a precursor or a large ligand, or was on Mo or a compound.", "A random 75 early fragments were searched again, about three times as hard and from another seed. In rev-vdW-DF2 that found a state over 0.1 eV lower (3% of a mean formation energy) in 6 of them, by at most 0.8 eV. The larger ones among them had had about 50 to 65 starts on PET-MAD, where later ones have 112."], "first_starts_that_became_something_else_on_PET-MAD": {"CH3N(C)CH2CN(CH3)CH3* + H*": 20, "CH3N(CH)CHCN(CH3)CH3* + H*": 2}, "formation_energy_eV": {"reaction": "6 CH4(g) + 2 NH3(g) → CH3N(CH)CH2CN(CH3)CH3* + 9 H2(g)", "rev-vdW-DF2": 5.78, "r²SCAN+rVV10": 6.79, "optB88-vdW": 5.85, "RPBE": 9.36, "range": "3.58 eV, 52% of their mean size (1.01 eV without RPBE)", "signs": "agree"}, "in_rev-vdW-DF2": {"bonded": "C to 3 Co (×2); H to 1 Co; N to 1 Co (×2)", "bonds_to_the_slab_Å": {"C1–Co(s)": [1.88, 1.9, 2.03], "H2–Co(s)": [1.8], "N3–Co(s)": [2.1], "C11–Co(s)": [1.95, 1.95, 2.29], "N12–Co(s)": [2.05]}, "own_bonds_Å": {"C1–H2": 1.17, "C1–N3": 1.42, "N3–C4": 1.46, "N3–C8": 1.46, "C8–C11": 1.53, "C11–N12": 1.47, "N12–C13": 1.48, "N12–C17": 1.48}, "bader_charge_e": -0.74, "bader_charges_e": {"C1": -0.11, "N3": -1.0, "C4": 0.31, "C8": 0.33, "C11": -0.05, "N12": -0.96, "C13": 0.29, "C17": 0.29}, "work_function_eV": {"clean": 5.21, "with_it": 3.37}, "d_band_centre_of_the_bonded_atoms_when_clean_eV": -1.39, "moment_of_the_cell_μB": {"clean": 106.89, "with_it": 103.73}, "largest_move_of_a_slab_atom_Å": 0.25, "wavenumbers_cm-1": "95 112 114 168 176 195 220 230 247 271 283 296 317 356 381 461 482 553 576 595 674 812 875 932 963 985 989 1019 1069 1089 1120 1124 1139 1169 1182 1201 1246 1306 1364 1388 1390 1403 1417 1421 1425 1427 1439 1440 2311 2816 2870 2877 2894 2932 2936 2959 2983 2994 3001 3019", "poses_and_their_eV_above_it_on_the_structures_mesh": [["C to 3 Co (×2); H to 1 Co; N to 1 Co (×2)", 0.0], ["C to 2 Co; N to 1 Co (×2); C to 3 Co", 0.06], ["C to 3 Co (×2); H to 1 Co; N to 1 Co (×2)", 0.11], ["C to 3 Co; H to 1 Co; C to 2 Co; N to 1 Co", 0.14], ["C to 3 Co; H to 1 Co; N to 1 Co (×2); C to 2 Co", 0.21]], "structure_Å": "C1 0.00 0.00 1.35; H2 0.08 1.08 1.78; N3 -0.86 -0.81 2.15; C4 -1.76 -0.19 3.11; H5 -2.55 -0.90 3.38; H6 -2.23 0.69 2.64; H7 -1.21 0.12 4.02; C8 -0.12 -1.98 2.64; H9 0.38 -1.69 3.60; H10 -0.82 -2.80 2.86; C11 0.91 -2.31 1.56; N12 2.12 -2.97 2.09; C13 1.87 -4.21 2.85; H14 1.46 -3.97 3.86; H15 2.82 -4.76 2.97; H16 1.15 -4.84 2.31; C17 3.01 -2.09 2.89; H18 2.59 -1.93 3.90; H19 3.99 -2.58 2.98; H20 3.13 -1.13 2.38; Co(s) -1.34 -0.88 0.10; Co(s) -0.06 1.33 0.00; Co(s) 1.22 -0.91 0.25; Co(s) -0.02 -3.09 0.04; Co(s) 2.48 -3.07 0.07"}, "run_times": ["a search for a fragment's poses with the learned potential PET-MAD (84 atoms): 714 s on 16 vCPUs (AMD EPYC).", "relaxations with a learned potential, and not DFT (84 atoms): 38 s on one shared H100.", "rev-vdW-DF2 relaxation of a slab, 6 runs (64 to 84 atoms): 82 to 766 s each on 16 vCPUs (AMD EPYC, Intel Xeon).", "rev-vdW-DF2 single point on a slab, with a search for lower electronic states, 4 runs (64 to 84 atoms): 138 to 310 s each on 16 vCPUs (Intel Xeon).", "r²SCAN+rVV10 single point on a slab, with a search for lower electronic states, 2 runs (64 to 84 atoms): 241 to 403 s each on 16 vCPUs (AMD EPYC).", "optB88-vdW single point on a slab, with a search for lower electronic states, 2 runs (64 to 84 atoms): 158 to 277 s each on 16 vCPUs (AMD EPYC, Intel Xeon).", "RPBE single point on a slab, with a search for lower electronic states, 2 runs (64 to 84 atoms): 124 to 285 s each on 16 vCPUs (AMD EPYC, Intel Xeon).", "rev-vdW-DF2 force constants of an adsorbate by finite differences in the DFT code, 4 runs (84 atoms): 630 to 1,209 s each on 16 vCPUs (AMD EPYC, Intel Xeon)."]}